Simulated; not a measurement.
{"formula": "Ag2BeGeO4", "space_group": "I-4", "property": "lattice thermal conductivity", "of": {"temperature_K": 600}, "method": {"name": "the phonons' Boltzmann equation with three-phonon, four-phonon and isotope scattering, and wave-like tunnelling between branches, on forces from r²SCAN", "program": "The DFT code, phono3py 4.13 and FourPhonon 1.3, with our own scripts for the force constants", "known_error": "In our tests near 300 K, some in PBEsol, crystals that were too anharmonic for this method or had imaginary modes came out at 0.3 to 4 times the measured value."}, "notes": ["The crystal is taken as perfectly ordered, and any mixing of its elements on one kind of site, as in a solid solution, would usually lower the conductivity, and greatly if their masses differ widely.", "An element's sites are numbered in the order in which the structure lists them.", "Wavevectors q are in the reciprocal axes of the conventional cell.", "The remaining notes are on the crystal's structure and ground state.", "r²SCAN puts Cu's and Ag's filled d levels too high, so such a compound's gap is typically 0.8 to 1.5 eV too narrow, and can close."], "caution": "Some of these results are doubtful; see the notes after them.", "structure": {"cell": {"a": 4.955, "c": 7.67}, "sites": [["Ag", "2a", 0, 0, 0], ["Ag", "2c", 0, 0.5, 0.25], ["Be", "2b", 0, 0, 0.5], ["Ge", "2d", 0, 0.5, 0.75], ["O", "8g", 0.134, 0.2408, 0.6194]], "relaxed_in": "r²SCAN", "starting_structure": "a calculated one from the Alexandria database"}, "values": {"conductivity_W_per_m_K": null}, "ground_state": {"method": "r²SCAN", "program": "dft", "energy_above_hull_meV_per_atom": 19, "magnetic_order": "none"}, "notes_on_the_results": {"notes": ["The conductivity isn't settled, since at 600 K the calculated widths of its phonons are on average 9.8% of their frequencies, and we trust this perturbation theory only up to 8%. Without four-phonon scattering, whose calculated rates are unsure once they are so high, the mean width would be 6.4%. The fitted force constants give no imaginary phonon.", "The solution itself came to 1.04 W/(m K), as a mean over directions. That and the figures below may be far off, and count as no values. In our tests, crystals that were too anharmonic mostly came out at 0.4 to 0.9 times their measured conductivities, but CuI at 4 times. The force constants were fitted to the forces in 178 randomly displaced supercells, with Born charges found by perturbation theory with r²SCAN.", "By direction, the solution came to 1.17 W/(m K) in the plane of a and b, and 0.78 along c.", "The heat capacity is 3.22 MJ/(m³ K). In displacements as large as classical thermal motion's, the cubic forces are 26% of the harmonic ones. The strongest bonds set that figure, which says little of a loosely held atom. Over all the modes, most of which carry little heat, the phonons' widths are on average 9.8% of their frequencies, and would be 6.4% without four-phonon scattering. Four-phonon collisions make 40% of the scattering of those that carry the heat.", "Half of the heat is carried by phonons below 76 cm⁻¹, and nine tenths below 351, in a spectrum that reaches 847 and whose widest gap runs from 467 to 597. Half is carried by free paths of over 0.80 nm, in modes that hold 4.7% of the heat capacity. Half is carried by phonons that are faster than 1.8 km/s, and half by those that live longer than 0.63 ps. These medians follow whichever modes still carry the heat, so more scattering can raise them.", "By frequency, in steps of 50 cm⁻¹ from zero, the shares of the heat are 40, 17, 7, 13, 2, 5, 6, 4 and 3%, with 4% above 450. By branch, counted from the lowest at each wavevector, the first 6 carry 16, 17, 15, 2, 3 and 4%, and the other 18 together 44%.", "These are the 8 modes with the largest shares of the heat on this mesh of 1,134 wavevectors, each with its number of equivalent wavevectors, its frequency, speed and lifetime, and their joint share: branch 3 at q = (1/9, 0, 0), ×4, 40 cm⁻¹, 5.0 km/s, 3.0 ps, 4.2%; branch 3 at q = (1/9, 0, 1/7), ×8, 46 cm⁻¹, 4.1 km/s, 2.1 ps, 3.0%; branch 3 at q = (0, 0, 1/7), ×2, 29 cm⁻¹, 4.3 km/s, 7.6 ps, 2.9%; branch 1 at q = (1/9, 0, 1/7), ×8, 19 cm⁻¹, 1.8 km/s, 9.3 ps, 2.5%; branch 2 at q = (1/9, 0, 0), ×4, 18 cm⁻¹, 2.3 km/s, 8.3 ps, 2.3%; branch 2 at q = (1/9, 0, 1/7), ×8, 23 cm⁻¹, 2.2 km/s, 4.8 ps, 2.0%; branch 1 at q = (1/9, 0, 0), ×4, 13 cm⁻¹, 2.1 km/s, 6.6 ps, 1.6%; branch 2 at q = (1/9, 1/9, 1/7), ×8, 29 cm⁻¹, 2.3 km/s, 3.3 ps, 1.3%. The modes nearest Γ also stand for the longer waves that the mesh misses, so their shares, and those of the lowest frequencies, depend on the mesh. The four-phonon rates are sampled at random, so the lifetime and share of a mode that is scattered mostly that way can be far off.", "It would be 63% higher without four-phonon scattering, the same with one isotope of each element, and the same by relaxation times. Tunnelling between modes gives 45% of it, or 0.47 W/(m K), which is left out of the shares of the heat above. Our own correction for the longest sound waves, which phono3py's mesh samples poorly, gives 5% of the conductivity. In grains of 100 nm, whose walls scatter every phonon, it is 1.01 W/(m K), or 97% as much. Of the heat in those grains, tunnelling aside, half is carried below 83 cm⁻¹ and nine tenths below 358, and the lowest three branches carry 45%. With the bulk crystal's tunnelling, the conductivity within such a grain is 1.14 W/(m K) along a, 1.14 along b and 0.75 along c. Tunnelling isn't calculated again for the mean values without four-phonon scattering, with one isotope of each element and in grains, but is held at 0.47 W/(m K).", "By the fitted force constants, the lowest optical mode at Γ is 65 cm⁻¹, moving the atoms mostly perpendicular to c, with 88% of its kinetic energy on Ag (46% on Ag1 and 42% on Ag2) and 11% on O; and the lowest mode of the waves that double the cell, at q = (1/2, 0, 1/2), is 43 cm⁻¹, with 74% of its kinetic energy on Ag (37% on Ag1 and 37% on Ag2), 13% on O and 12% on Ge.", "At 600 K its phonons are strongly damped. Heat then also shifts their frequencies, which is left out, and can change the value by a third or more.", "A separate calculation of its harmonic spectrum, by frozen waves, found no imaginary mode at its own wavevectors."]}, "run_times": {"this_property": ["Drawing of randomly displaced supercells: 1 s on 4 vCPUs (Intel Xeon).", "r²SCAN single point, 56 runs: from 8 s to 17 s (both of those: 40 atoms, 16 k-points) on 16 vCPUs (AMD EPYC), summing to 11 min.", "r²SCAN single point, 126 runs: from 12 s (24 atoms, 24 k-points) to 33 s (32 atoms, 24 k-points) on 4 vCPUs (AMD EPYC), summing to 42 min.", "r²SCAN DFPT permittivity and Born charges with their ground state (8 atoms, 245 k-points, further k-points of its own for the field's response): 33 s on 4 vCPUs (AMD EPYC 9R45).", "phono3py and FourPhonon, phonon Boltzmann transport with three-phonon scattering and randomly sampled four-phonon processes, after a fit of force constants to given forces (8 atoms, 1,134 three-phonon q-points): 2.0 min on 16 vCPUs (Intel Xeon).", "Together these used 6.3 vCPU-hours."]}}